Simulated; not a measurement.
{"formula": "Ta4Nb3Co6", "space_group": "R-3m", "property": "magnetocrystalline anisotropy and orbital moments", "method": {"name": "r²SCAN with spin–orbit coupling, in the projected form, by second variation, summed by tetrahedra, without the spins' canting", "program": "dft", "known_error": "On 20 ferromagnetic metals in our tests, given their measured structures and orders, it had the measured easy direction for 16 and the anisotropy constant within a factor of two for 10, but another order can reverse its sign. r²SCAN has no unique form for spins that can tilt. On 60 random magnets with small cells, in the DFT code but with smearing, older PAW data and coarser k-meshes, the spin–orbit part in its multicollinear form, which we trust less, differed from the projected form's by a median of 21%, and had the other sign for 6."}, "notes": ["With so heavy an element, second variation can be a third off a self-consistent result.", "The anisotropy is for 0 K, and includes the dipolar energy. We haven't tested the orbital moments against measurements.", "An element's sites are numbered as they come in the structure.", "The remaining notes are on the crystal's structure and ground state.", "r²SCAN puts the magnetic metals Cr, Fe and Co too low in energy beside many of their compounds, so one that has been made can seem unstable, most of all where that element is among its competing phases.", "r²SCAN can give a metal moments that are too large, or that the real one lacks, and can choose the wrong order."], "caution": "The crystal's structure or ground state is in some doubt; see the notes after the results.", "values": {"anisotropy_constant_MJ_per_m3": 1.22, "anisotropy_energy_meV_per_magnetic_atom": 0.24, "easy_axis": "b", "hard_axis": "[1 0.50 0.03]", "direction_is_clear_of_the_k_point_error": true, "orbital_moments_μB": {"spins along b": {"Ta2": -0.009, "Nb2": -0.003, "Co": 0.078}, "spins along [2 1 −2]": {"Ta2": -0.01, "Nb2": 0.0, "Co": 0.066}}}, "structure": {"cell": {"a": 4.941, "c": 26.319}, "sites": [["Ta", "6c", 0, 0, 0.1656], ["Ta", "6c", 0, 0, 0.4498], ["Nb", "3a", 0, 0, 0], ["Nb", "6c", 0, 0, 0.3453], ["Co", "18h", 0.1629, 0.8371, 0.7459]], "relaxed_in": "r²SCAN", "starting_structure": "a calculated one from the Open Quantum Materials Database"}, "ground_state": {"method": "r²SCAN", "program": "dft", "energy_above_hull_meV_per_atom": 45, "magnetic_order": "antiferromagnetic"}, "notes_on_the_results": {"notes": ["In the calculated order, spins are opposed in 2/3 of the Co–Co pairs at 2.42 Å and in 2/3 at 2.53 Å. The real crystal's pattern can be another.", "Spin–orbit coupling is added to the collinear state by second variation. In r²SCAN the spin moments within atomic spheres are Ta2 ±0.05; Nb2 ±0.06; Co ±1.10 and ±0.91 μB.", "The easiest direction is b. Spins along [2 1 −2] cost 0.236 meV per magnetic atom more, and along [1 0.50 0.03], the hardest, 0.339. The barrier between the first two is K = 1.22 MJ/m³, to within about 0.06 from the k-points and how they are summed. The order has less symmetry than the crystal, and these directions are for one of its domains.", "In meV per magnetic atom, the energy along [2 1 −2] less that along b is made of +0.241 from spin–orbit coupling in second variation with smearing, −0.012 from removing the smearing and +0.006 from the dipolar fields between the atoms (without a sample's shape). Half the change in each element's spin–orbit energy is Ta +0.169, Nb +0.012, Co +0.067. That splits what two elements cause together equally between them, and would add up to the first part if second order were exact.", "Orbital moments are means over a site's atoms, projected on orthogonalised (Löwdin) atomic orbitals, in second variation, and positive where parallel to the atom's spin.", "The dipolar part is summed over the spin density of the run without spin–orbit coupling. It leaves out each atom's field on itself, taking an atom to be all the points that lie nearest to it.", "In its projected form, r²SCAN sees the spin density only along the direction that is being tested, so a tilt of the spins away from that direction has no exchange field. Symmetry lets the spins cant when they lie along some of these directions. The projected form leaves out the energy of that canting, which can exceed the whole anisotropy, and reverse its sign.", "The finest k-mesh has 6,480 points. The directions' energies are summed on it by tetrahedra, which have no smearing but converge more slowly with the k-mesh. The density, the spin and orbital moments and the elements' shares have a Gaussian smearing of 0.1 eV. The PAW data and the cutoff, of 561 eV, are the defaults of the DFT code.", "The remaining notes are on the crystal's structure and ground state.", "In its magnetic order, a distortion strains the crystal by up to 1.4% and shifts atoms by up to 0.01 Å, which is averaged out in the structure that is given."]}, "run_times": {"this_property": ["r²SCAN single point (13 atoms, 240 k-points, spin-polarised): 70 s on 16 vCPUs (Intel Xeon).", "NumPy and SciPy, dipolar sum over the spin density: 4 s on 16 vCPUs (Intel Xeon).", "r²SCAN single point with force-theorem magnetic anisotropy, continued from the converged state, 2 runs (13 atoms, 240 k-points, spin-polarised): 25 min (1,920-point k-mesh for the non-self-consistent bands) and 35 min (6,480-point k-mesh for the non-self-consistent bands) on 16 vCPUs (Intel Xeon).", "Together these used 16 vCPU-hours."]}}